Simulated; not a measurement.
{"formula": "YFe4Ge2", "space_group": "P4_2/mnm", "property": "relaxed structure and formation energy", "method": {"name": "r²SCAN", "program": "dft", "known_error": "On magnetic metals in our tests, it missed measured formation enthalpies by 0.08 eV per atom and volumes by 2% on average."}, "notes": ["A learned potential took the relaxation's first steps, and DFT finished it. No distortion of lower symmetry was looked for, except any that an order of spins or orbitals brings, so the crystal may be unstable against one.", "The hull is built from a list of measured and predicted phases of these elements, in the same method. Most of those were relaxed by a learned potential and then loosely by DFT, which in a few left the potential's cell as it was.", "In our tests the cohesive energies of 22 transition metals missed by 0.4 eV per atom on average, and a compound carries its elements' errors in proportion.", "The states at the Fermi level are averaged over about 0.1 eV.", "The formation energy is relative to hcp Y (ferromagnetic in r²SCAN, unlike the real metal; the moments lower it by about 40 meV per atom), ferromagnetic bcc Fe and diamond Ge.", "r²SCAN puts the magnetic metals Cr, Fe and Co too low in energy beside many of their compounds, so one that has been made can seem unstable, most of all where that element is among its competing phases. In our tests, the formation energies of CoSb, Co₂P, Zr₂Co, HfCo₂, FeGe, FeSi and Cr₃Si lay about 0.1 to 0.2 eV per atom above measured ones, but those of Pt's alloys with Cr or Fe (CrPt₃, FePt, FePt₃ and Fe₃Pt) lay about as far below.", "r²SCAN can give a metal moments that are too large, or that the real one lacks, and can choose the wrong order."], "structure": {"cell": {"a": 7.726, "c": 3.564}, "sites": [["Y", "2a", 0, 0, 0], ["Fe", "8i", 0.1515, 0.5775, 0], ["Ge", "4f", 0.2825, 0.2825, 0]], "relaxed_in": "r²SCAN", "before_relaxation": {"source": "a calculated one from the Materials Cloud three-dimensional crystals database, as copied in the data set Massive Atomic Diversity", "space_group": "P4_2/mnm", "cell": {"a": 7.127, "c": 3.745}, "sites": [["Y", "2a", 0, 0, 0], ["Fe", "8i", 0.1399, 0.584, 0], ["Ge", "4f", 0.2813, 0.2813, 0]]}}, "values": {"formation_energy_eV_per_atom": -0.273, "energy_above_hull_meV_per_atom": 69, "cohesive_energy_eV_per_atom": 4.64, "band_gap_eV": 0.0, "states_at_fermi_level_per_eV_per_atom": 0.51, "unenhanced_sommerfeld_coefficient_mJ_per_K2_per_mol_of_atoms": 1.19, "density_g_per_cm3": 7.14, "volume_Å3_per_atom": 15.19, "magnetic_order": "ferromagnetic", "kind_of_order_is_decided_in_this_method": true, "net_moment_μB_per_formula_unit": 9.9, "dimensions_of_bonding": 3, "is_polar": false, "nearest_neighbours_Å": {"Fe–Ge": 2.44, "Y–Ge": 2.97}, "neighbours": {"Y": "6 Ge (4 at 2.97 and 2 at 3.09 Å), 12 Fe (8 at 3.28 and 4 at 3.47 Å) and 2 Y at 3.56 Å", "Fe": "3 Ge (2 at 2.44 and 1 at 2.49 Å), 6 Fe (4 at 2.58, 1 at 2.63 and 1 at 2.96 Å) and 2 Y at 3.28 Å", "Ge": "6 Fe (4 at 2.44 and 2 at 2.49 Å) and 3 Y (2 at 2.97 and 1 at 3.09 Å)"}, "shortest_distances_of_other_pairs_Å": {"Ge–Ge": 3.56}, "lowest_mixture_of_other_formulas": [{"formula": "YFe2Ge2", "space_group": "I4/mmm", "share_of_atoms": 0.51, "formation_energy_eV_per_atom": -0.473, "structure_is_from": "the Materials Project"}, {"formula": "Fe9Ge", "space_group": "C2/m", "share_of_atoms": 0.408, "formation_energy_eV_per_atom": -0.05, "structure_is_by_analogy": true}, {"formula": "YGe", "space_group": "Cmcm", "share_of_atoms": 0.082, "formation_energy_eV_per_atom": -0.977, "structure_is_from": "the Materials Project"}], "energy_above_that_mixture_meV_per_atom": 69}, "notes_on_the_results": {"notes": ["Another structure of this formula, one from the Materials Project in space group Pnnm, lies 26 meV per atom below the crystal. That structure has a formation energy of −0.299 eV per atom and 15.1 Å³ per atom, and is listed with 14 atoms in its primitive cell. On its own mesh of k-points, that structure's gap is zero in r²SCAN."]}, "run_times": {"relaxation_and_ground_state": ["r²SCAN single point, 4 runs (14 atoms): from 26 s (275 k-points, light settings) to 1.8 min (216 k-points, spin-polarised, light settings) on 4 vCPUs, summing to 3.8 min.", "r²SCAN single point, 25 runs (spin-polarised): from 11 s (14 atoms, 275 k-points, light settings) to 2.9 min (28 atoms, 256 k-points) on 16 vCPUs, summing to 20 min.", "r²SCAN relaxation, 8 runs (spin-polarised): from 44 s (14 atoms, 180 k-points, 3 steps) to 13 min (28 atoms, 96 k-points, 10 steps) on 16 vCPUs (AMD EPYC), summing to 35 min.", "r²SCAN relaxation (14 atoms, 192 k-points, spin-polarised, 2 steps): 7 s on one H100 GPU.", "r²SCAN single point with band energies (14 atoms, 400 k-points, bands at 128 k-points, spin-polarised): 10 s on one H100 GPU.", "Together these used 15 vCPU-hours and 18 s of an H100."]}}